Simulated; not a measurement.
{"material": "Ni₂Si on GaAs(110)", "family": "semiconductors under one contact", "design": {"semiconductor": "GaAs", "face": "(110)", "contact": "Ni2Si"}, "name": "Ni₂Si on GaAs(110)", "semiconductor": "GaAs", "semiconductor_face": "(110)", "contact": "Ni2Si", "contact_structure": "Co₂Si type", "contact_space_group": "Pnma", "spin": "none, so any magnetic order is left out", "terminating_element": null, "segregated_element": null, "method": "Periodic cells of alternating semiconductor and contact, each with two interfaces and its own orientation of the contact, which takes the strain. The learned potential PET-MAD chose each cell's endings and arrangement. Our DFT code then relaxed all but the semiconductor's middle in r²SCAN (PAW, 480 eV). A barrier joins r²SCAN's Fermi level to the bulk's HSE06 band edges through the electrostatic potential in that middle, with spin–orbit coupling in the valence edge. It and the interface energy are means of the cell's two interfaces. The interface energy is against the bulk semiconductor and the strained contact, whose strain energy is the learned potential's, at the chemical potentials given, which are in the middle of any range that is left free, and against the pure element for any added atoms. That with no reservoir has each cell at the potentials that favour it least, of those that the two crystals allow. A relaxation has settled once its forces are under 0.12 eV/Å and the next step promises under 0.03 eV, or once they are under 0.35 eV/Å and two steps have gained under 0.03 eV.", "check_against_measurements": {"summary": "The calculated electron barriers were compared with 84 published values, for cleanly laid metals and a few silicides on 16 semiconductors, and their difference between two semiconductors under one contact was 0.42 eV off (root mean square), or 0.38 eV without two partly finished cases. Diamond, SiC, GaN and ZnO were then set aside, as their barriers had been 0.6 to 1.2 eV off in separate checks of changing the contact, and on the other eleven it was 0.30 eV off, against 0.58 eV for predicting none, with barriers that were 0.16 eV too low on average, and nearly 0.4 eV on ZnS, ZnTe and CdTe. The difference between two contacts on one III–V crystal was worse than predicting none, and so was that between two nitrides or other such compounds on Si or Ge. On Ge, counting a later comparison, six of the seven contacts that were calculated under 0.35 eV measure 0.49 to 0.60. The ordered alloys, InAs, GaSb, AlSb, AlP, BP, BAs, BeTe, CdSe, the polar faces of CdS, compound contacts on any of these but Si and Ge, hole barriers, interface energies and the effect of changing the face are unchecked.", "properties": {"electron barrier": {"bar": "missed, with an error in a change of 0.42 eV, against a bar of 0.40 and 1.50 for predicting no change, once two partly finished cases are counted", "least_change_taken_as_resolved": "0.45 eV"}}, "failed": {"a barrier's change between two contacts on one III–V crystal": "an error in a change of 0.22 eV, against a bar of 0.40 and 0.17 for predicting no change", "a barrier's change between two nitrides or other such compounds on Si or Ge": "an error in a change of 0.36 eV, against a bar of 0.40 and 0.26 for predicting no change"}}, "notes": ["arsenic's chemical potential is against its layers as r²SCAN relaxed them, which lie much further apart than in grey arsenic", "every interface is clean and at 0 K; the search lets the outer 3 to 4 Å of each crystal mix, which for a reactive metal can take up most or all of the contact, as that may be only 11 Å thick", "the search is short and can miss the lowest arrangement, and the barriers have no image lowering or band bending", "the k-mesh is shifted to leave out the zone's centre, so states at a band's very edge aren't sampled; a negative barrier means that the Fermi level lies in the band, and its size is rough", "VASP supplied the band edges' small steps from the k-mesh to the true extrema, and the spin–orbit shift"], "electron_barrier_eV": 0.57, "hole_barrier_eV": 0.65, "hse06_band_gap_eV": 1.23, "interface_energy_J_per_m2": 1.48, "interface_energy_with_no_reservoir_J_per_m2": 1.67, "values_are": "means over the cells", "cells_without_a_result": 0, "barrier_standard_error_eV": 0.1, "barrier_standard_error_is": "from the 0.14 eV by which such a contact's cells usually scatter", "chemical_potentials_against_the_elements_eV": {"Ga": -0.45, "As": -0.45, "Ni": -0.4, "Si": -0.79}, "cells": [{"contact_face": "(010)", "contact_strains_percent": [-0.5, -0.9], "area_angstrom2": 68.2, "formula": "As39Ga39Ni56Si28", "electron_barrier_eV": 0.53, "hole_barrier_eV": 0.69, "interface_energy_J_per_m2": 1.57, "k_mesh": [4, 4, 1], "largest_force_eV_per_angstrom": 0.066, "relaxation_settled": true, "thickest_mixed_layer_angstrom": 0.0, "contact_atoms": 84, "contact_atoms_over_3.6_angstrom_from_the_semiconductors": 60, "structure_from_the_learned_potential": {"lattice_angstrom": [[4.01, 5.671, 0.0], [-8.019, 5.671, 0.0], [3.986, 0.007, 39.45]], "species": ["Ni", "Ni", "Ni", "Ni", "Ni", "Ni", "Ni", "Si", "Ni", "Si", "Si", "Si", "Ni", "Si", "Si", "Ni", "Si", "Ni", "Ni", "Ni", "Si", "Ni", "Ni", "Ni", "As", "Ga", "Ga", "Ga", "As", "As", "As", "As", "As", "Ga", "Ga", "Ga", "Ga", "Ga", "Ga", "As", "As", "As", "Ga", "As", "Ga", "As", "Ga", "As", "Ga", "As", "Ga", "As", "Ga", "As", "Ga", "As", "Ga", "As", "Ga", "As", "Ga", "As", "Ga", "As", "Ga", "As", "Ga", "As", "Ga", "As", "Ga", "As", "Ga", "As", "Ga", "As", "Ga", "As", "Ga", "As", "Ga", "As", "Ga", "As", "As", "As", "As", "Ga", "Ga", "Ga", "Ga", "Ga", "Ga", "As", "As", "As", "As", "As", "Ga", "Ga", "Ga", "As", "Ni", "Ni", "Ni", "Ni", "Si", "Ni", "Ni", "Si", "Ni", "Si", "Si", "Ni", "Si", "Si", "Si", "Ni", "Si", "Ni", "Ni", "Ni", "Ni", "Ni", "Ni", "Ni", "Ni", "Ni", "Si", "Si", "Si", "Si", "Ni", "Ni", "Ni", "Ni", "Ni", "Ni", "Si", "Si", "Si", "Si", "Ni", "Ni", "Ni", "Ni", "Ni", "Ni", "Ni", "Ni", "Ni", "Ni", "Si", "Si", "Si", "Si", "Ni", "Ni", "Ni", "Ni", "Ni", "Ni"], "cartesian_positions_angstrom": [[0.937, 3.455, -16.121], [-6.426, 5.694, -16.088], [-2.942, 6.286, -16.036], [-2.427, 2.784, -16.026], [-2.124, 8.686, -16.014], [-4.388, 9.706, -16.022], [1.879, 5.825, -15.974], [-4.925, 7.421, -15.984], [-0.387, 6.905, -15.925], [-4.163, 4.326, -15.938], [-1.038, 4.62, -15.929], [-0.209, 1.476, -15.884], [-6.407, 7.453, -14.284], [2.037, 4.04, -14.298], [-2.573, 10.165, -14.242], [-2.474, 4.561, -14.152], [1.485, 7.214, -14.128], [-0.636, 2.875, -14.125], [-4.653, 5.688, -14.111], [-3.769, 8.126, -14.111], [-1.9, 6.764, -14.079], [0.115, 5.381, -14.028], [-0.585, 8.656, -14.008], [3.539, 5.715, -14.008], [-3.976, 4.408, -12.157], [-5.869, 8.229, -12.111], [-2.047, 8.461, -12.032], [-1.936, 2.898, -12.035], [0.18, 4.213, -12.035], [-4.044, 10.041, -12.025], [1.988, 7.121, -10.058], [-2.02, 7.062, -10.042], [-5.981, 7.075, -9.987], [0.004, 5.676, -10.052], [-4.025, 5.646, -9.991], [-4.009, 11.408, -9.977], [-1.991, 2.825, -8.017], [-2.012, 8.492, -8.02], [-6.008, 8.532, -7.998], [0.0, 4.262, -8.036], [-4.001, 9.929, -8.022], [-4.005, 4.218, -8.018], [-4.01, 5.671, -6.015], [-2.005, 7.088, -6.015], [0.0, 0.0, -6.015], [-6.015, 7.088, -6.015], [0.0, 5.671, -6.015], [-2.005, 1.418, -6.015], [-2.005, 8.506, -4.01], [-4.01, 4.253, -4.01], [2.005, 2.835, -4.01], [-4.01, 9.924, -4.01], [-2.005, 2.835, -4.01], [0.0, 4.253, -4.01], [-4.01, 5.671, -2.005], [-2.005, 7.088, -2.005], [0.0, 0.0, -2.005], [-6.015, 7.088, -2.005], [0.0, 5.671, -2.005], [-2.005, 1.418, -2.005], [-2.005, 8.506, 0.0], [-4.01, 4.253, 0.0], [2.005, 2.835, 0.0], [-4.01, 9.924, 0.0], [-2.005, 2.835, 0.0], [0.0, 4.253, 0.0], [-4.01, 5.671, 2.005], [-2.005, 7.088, 2.005], [0.0, 0.0, 2.005], [-6.015, 7.088, 2.005], [0.0, 5.671, 2.005], [-2.005, 1.418, 2.005], [-2.005, 8.506, 4.01], [-4.01, 4.253, 4.01], [2.005, 2.835, 4.01], [-4.01, 9.924, 4.01], [-2.005, 2.835, 4.01], [0.0, 4.253, 4.01], [-4.01, 5.671, 6.015], [-2.005, 7.088, 6.015], [0.0, 0.0, 6.015], [-6.015, 7.088, 6.015], [0.0, 5.671, 6.015], [-2.005, 1.418, 6.015], [0.001, 4.217, 8.02], [-4.008, 4.256, 8.021], [-4.014, 9.93, 8.032], [-2.004, 8.53, 7.998], [-2.017, 2.821, 8.02], [-6.005, 8.493, 8.018], [-4.018, 5.736, 9.974], [-0.021, 5.648, 9.991], [-4.014, 11.343, 10.048], [-1.98, 7.072, 9.99], [1.985, 7.061, 10.044], [-6.042, 7.118, 10.061], [-4.054, 4.366, 12.023], [-3.839, 9.884, 12.033], [-5.958, 8.575, 12.029], [-2.055, 2.788, 12.033], [-1.868, 8.227, 12.113], [0.02, 4.406, 12.155], [-4.509, 5.716, 14.003], [-0.592, 2.985, 14.011], [-3.913, 11.059, 14.025], [0.211, 8.137, 14.104], [2.086, 6.774, 14.079], [-0.662, 5.694, 14.11], [-4.664, 8.552, 14.118], [-6.549, 7.22, 14.128], [1.518, 4.569, 14.149], [-2.591, 4.503, 14.239], [-1.998, 9.712, 14.298], [-2.419, 7.455, 14.28], [-4.243, 7.149, 15.88], [2.95, 4.628, 15.925], [-0.174, 4.332, 15.936], [-0.411, 1.241, 15.926], [-0.94, 7.431, 15.982], [-6.166, 5.829, 15.975], [-2.148, 3.024, 16.006], [-4.411, 4.043, 16.021], [1.561, 2.791, 16.024], [1.042, 6.296, 16.036], [-2.438, 5.7, 16.088], [-3.098, 9.129, 16.121], [1.595, 4.627, 17.859], [-2.389, 7.499, 17.891], [2.263, 6.917, 17.853], [-1.791, 9.805, 17.876], [-6.683, 7.112, 17.858], [-2.65, 4.295, 17.877], [-3.894, 10.849, 17.837], [0.19, 8.005, 17.873], [-0.354, 3.054, 17.841], [-4.354, 5.906, 17.836], [-4.735, 8.454, 17.892], [-0.68, 5.645, 17.866], [2.969, 4.544, 19.723], [-0.998, 7.391, 19.724], [-0.161, 4.366, 19.724], [-4.145, 7.195, 19.724], [-0.384, 1.153, 19.724], [-4.391, 4.013, 19.724], [1.066, 6.302, 19.724], [-2.98, 9.167, 19.725], [-2.087, 3.0, 19.726], [-6.096, 5.848, 19.724], [1.523, 2.771, 19.725], [-2.444, 5.617, 19.725], [1.594, 4.627, 21.587], [-2.388, 7.501, 21.558], [2.263, 6.917, 21.595], [-1.792, 9.807, 21.572], [-6.681, 7.111, 21.589], [-2.653, 4.296, 21.571], [-3.895, 10.851, 21.611], [0.189, 8.004, 21.576], [-0.352, 3.052, 21.607], [-4.355, 5.908, 21.613], [-4.734, 8.455, 21.558], [-0.681, 5.644, 21.584]]}, "structure_relaxed_in_r2scan": {"lattice_angstrom": [[4.01, 5.671, 0.0], [-8.019, 5.671, 0.0], [3.992, 0.015, 39.439]], "species": ["Ni", "Ni", "Ni", "Ni", "Ni", "Ni", "Ni", "Si", "Ni", "Si", "Si", "Si", "Ni", "Si", "Si", "Ni", "Si", "Ni", "Ni", "Ni", "Si", "Ni", "Ni", "Ni", "As", "Ga", "Ga", "Ga", "As", "As", "As", "As", "As", "Ga", "Ga", "Ga", "Ga", "Ga", "Ga", "As", "As", "As", "Ga", "As", "Ga", "As", "Ga", "As", "Ga", "As", "Ga", "As", "Ga", "As", "Ga", "As", "Ga", "As", "Ga", "As", "Ga", "As", "Ga", "As", "Ga", "As", "Ga", "As", "Ga", "As", "Ga", "As", "Ga", "As", "Ga", "As", "Ga", "As", "Ga", "As", "Ga", "As", "Ga", "As", "As", "As", "As", "Ga", "Ga", "Ga", "Ga", "Ga", "Ga", "As", "As", "As", "As", "As", "Ga", "Ga", "Ga", "As", "Ni", "Ni", "Ni", "Ni", "Si", "Ni", "Ni", "Si", "Ni", "Si", "Si", "Ni", "Si", "Si", "Si", "Ni", "Si", "Ni", "Ni", "Ni", "Ni", "Ni", "Ni", "Ni", "Ni", "Ni", "Si", "Si", "Si", "Si", "Ni", "Ni", "Ni", "Ni", "Ni", "Ni", "Si", "Si", "Si", "Si", "Ni", "Ni", "Ni", "Ni", "Ni", "Ni", "Ni", "Ni", "Ni", "Ni", "Si", "Si", "Si", "Si", "Ni", "Ni", "Ni", "Ni", "Ni", "Ni"], "cartesian_positions_angstrom": [[0.953, 3.446, -16.134], [-6.492, 5.678, -16.063], [-2.928, 6.283, -16.029], [-2.419, 2.763, -16.043], [-2.098, 8.705, -16.064], [-4.423, 9.63, -16.008], [1.889, 5.828, -15.973], [-4.922, 7.334, -15.97], [-0.393, 6.874, -15.922], [-4.116, 4.303, -15.935], [-1.018, 4.592, -15.908], [-0.211, 1.488, -15.879], [-6.392, 7.499, -14.266], [2.006, 4.08, -14.293], [-2.626, 10.105, -14.249], [-2.477, 4.526, -14.152], [1.452, 7.238, -14.128], [-0.626, 2.876, -14.13], [-4.696, 5.637, -14.137], [-3.739, 8.049, -14.106], [-1.882, 6.732, -14.071], [0.11, 5.381, -13.988], [-0.622, 8.679, -14.018], [3.55, 5.722, -14.006], [-4.001, 4.381, -12.153], [-5.836, 8.268, -12.091], [-2.09, 8.45, -12.046], [-1.94, 2.91, -12.031], [0.195, 4.194, -11.979], [-4.046, 10.09, -12.008], [1.996, 7.138, -10.035], [-2.029, 7.071, -10.032], [-5.972, 7.085, -9.974], [0.006, 5.697, -10.047], [-4.024, 5.646, -9.998], [-4.002, 11.428, -9.964], [-1.989, 2.841, -8.016], [-2.013, 8.497, -8.026], [-6.006, 8.537, -8.005], [0.004, 4.276, -8.028], [-4.0, 9.942, -8.014], [-4.006, 4.226, -8.012], [-4.01, 5.671, -6.015], [-2.005, 7.088, -6.015], [0.0, 0.0, -6.015], [-6.015, 7.088, -6.015], [0.0, 5.671, -6.015], [-2.005, 1.418, -6.015], [-2.005, 8.506, -4.01], [-4.01, 4.253, -4.01], [2.005, 2.835, -4.01], [-4.01, 9.924, -4.01], [-2.005, 2.835, -4.01], [0.0, 4.253, -4.01], [-4.01, 5.671, -2.005], [-2.005, 7.088, -2.005], [0.0, 0.0, -2.005], [-6.015, 7.088, -2.005], [0.0, 5.671, -2.005], [-2.005, 1.418, -2.005], [-2.005, 8.506, 0.0], [-4.01, 4.253, 0.0], [2.005, 2.835, 0.0], [-4.01, 9.924, 0.0], [-2.005, 2.835, 0.0], [0.0, 4.253, 0.0], [-4.01, 5.671, 2.005], [-2.005, 7.088, 2.005], [0.0, 0.0, 2.005], [-6.015, 7.088, 2.005], [0.0, 5.671, 2.005], [-2.005, 1.418, 2.005], [-2.005, 8.506, 4.01], [-4.01, 4.253, 4.01], [2.005, 2.835, 4.01], [-4.01, 9.924, 4.01], [-2.005, 2.835, 4.01], [0.0, 4.253, 4.01], [-4.01, 5.671, 6.015], [-2.005, 7.088, 6.015], [0.0, 0.0, 6.015], [-6.015, 7.088, 6.015], [0.0, 5.671, 6.015], [-2.005, 1.418, 6.015], [0.0, 4.227, 8.013], [-4.004, 4.27, 8.014], [-4.01, 9.947, 8.028], [-2.0, 8.537, 8.005], [-2.016, 2.826, 8.026], [-6.002, 8.511, 8.017], [-4.007, 5.758, 9.964], [-0.02, 5.649, 9.999], [-4.009, 11.368, 10.047], [-1.969, 7.087, 9.975], [1.976, 7.073, 10.034], [-6.028, 7.138, 10.036], [-4.056, 4.42, 12.011], [-3.824, 9.868, 11.982], [-5.961, 8.584, 12.031], [-2.095, 2.782, 12.049], [-1.835, 8.267, 12.096], [-0.0, 4.385, 12.153], [-4.496, 5.728, 14.005], [-0.627, 3.017, 14.023], [-3.919, 11.062, 13.986], [0.237, 8.066, 14.1], [2.104, 6.751, 14.073], [-0.702, 5.648, 14.134], [-4.654, 8.556, 14.132], [-6.585, 7.246, 14.13], [1.518, 4.541, 14.154], [-2.642, 4.448, 14.248], [-2.029, 9.756, 14.295], [-2.405, 7.502, 14.267], [-4.243, 7.164, 15.879], [2.975, 4.602, 15.91], [-0.128, 4.317, 15.937], [-0.413, 1.212, 15.924], [-0.933, 7.348, 15.972], [-6.153, 5.836, 15.975], [-2.119, 3.045, 16.058], [-4.443, 3.972, 16.009], [1.569, 2.775, 16.043], [1.06, 6.296, 16.03], [-2.499, 5.687, 16.066], [-3.076, 9.122, 16.137], [1.618, 4.673, 17.873], [-2.37, 7.518, 17.894], [2.253, 6.966, 17.838], [-1.802, 9.854, 17.871], [-6.737, 7.096, 17.852], [-2.731, 4.29, 17.868], [-3.901, 10.814, 17.838], [0.172, 7.968, 17.872], [-0.321, 3.06, 17.849], [-4.342, 5.92, 17.831], [-4.764, 8.417, 17.917], [-0.726, 5.595, 17.844], [2.993, 4.465, 19.72], [-0.987, 7.312, 19.721], [-0.104, 4.382, 19.72], [-4.058, 7.188, 19.72], [-0.413, 1.081, 19.72], [-4.42, 3.946, 19.72], [1.075, 6.332, 19.72], [-2.955, 9.187, 19.72], [-2.042, 3.038, 19.721], [-6.043, 5.901, 19.72], [1.488, 2.756, 19.72], [-2.46, 5.58, 19.72], [1.619, 4.675, 21.567], [-2.37, 7.523, 21.55], [2.256, 6.968, 21.602], [-1.802, 9.858, 21.57], [-6.734, 7.098, 21.589], [-2.732, 4.293, 21.572], [-3.9, 10.817, 21.602], [0.174, 7.969, 21.568], [-0.317, 3.06, 21.59], [-4.341, 5.923, 21.61], [-4.761, 8.421, 21.522], [-0.726, 5.596, 21.598]]}}, {"contact_face": "(001)", "contact_strains_percent": [-0.5, -6.1], "area_angstrom2": 68.2, "formula": "As44Ga44Ni72Si32", "electron_barrier_eV": 0.61, "hole_barrier_eV": 0.62, "interface_energy_J_per_m2": 1.39, "k_mesh": [4, 4, 1], "largest_force_eV_per_angstrom": 0.097, "relaxation_settled": true, "thickest_mixed_layer_angstrom": 0.0, "contact_atoms": 104, "contact_atoms_over_3.6_angstrom_from_the_semiconductors": 72, "structure_from_the_learned_potential": {"lattice_angstrom": [[4.01, 5.671, 0.0], [-8.019, 5.671, 0.0], [-4.062, 1.319, 44.703]], "species": ["Si", "Si", "Si", "Si", "Ni", "Ni", "Ni", "Ni", "Ni", "Ni", "Ni", "Ni", "Si", "Si", "Si", "Si", "Ni", "Ni", "Ni", "Ni", "Ni", "Ni", "Ni", "Ni", "Ga", "As", "Ga", "As", "Ga", "Ga", "As", "As", "As", "As", "As", "Ga", "Ga", "Ga", "Ga", "Ga", "Ga", "As", "As", "As", "Ga", "As", "Ga", "As", "Ga", "As", "Ga", "As", "Ga", "As", "Ga", "As", "Ga", "As", "Ga", "As", "Ga", "As", "Ga", "As", "Ga", "As", "Ga", "As", "Ga", "As", "Ga", "As", "Ga", "As", "Ga", "As", "Ga", "As", "Ga", "As", "Ga", "As", "Ga", "As", "Ga", "As", "As", "As", "As", "Ga", "Ga", "Ga", "Ga", "Ga", "Ga", "As", "As", "As", "As", "As", "Ga", "Ga", "Ga", "As", "As", "As", "Ga", "Ga", "As", "Ga", "As", "Ga", "Ni", "Ni", "Ni", "Ni", "Ni", "Ni", "Ni", "Ni", "Si", "Si", "Si", "Si", "Ni", "Ni", "Ni", "Ni", "Ni", "Ni", "Ni", "Ni", "Si", "Si", "Si", "Si", "Ni", "Ni", "Ni", "Ni", "Ni", "Ni", "Ni", "Ni", "Si", "Si", "Si", "Si", "Ni", "Ni", "Ni", "Ni", "Ni", "Ni", "Ni", "Ni", "Si", "Si", "Si", "Si", "Ni", "Ni", "Ni", "Ni", "Ni", "Ni", "Ni", "Ni", "Si", "Si", "Si", "Si", "Ni", "Ni", "Ni", "Ni", "Ni", "Ni", "Ni", "Ni", "Si", "Si", "Si", "Si", "Ni", "Ni", "Ni", "Ni", "Ni", "Ni", "Ni", "Ni"], "cartesian_positions_angstrom": [[-1.636, 6.692, -16.661], [2.39, 3.866, -16.617], [-3.588, 3.867, -16.645], [0.4, 1.036, -16.566], [-1.72, 2.508, -16.454], [0.288, 5.371, -16.405], [-3.76, 8.17, -16.278], [-5.709, 5.398, -16.236], [-0.038, 7.681, -15.458], [-1.927, 4.829, -15.441], [-4.082, 10.539, -15.35], [-6.108, 7.802, -15.239], [-2.056, 9.108, -15.087], [1.949, 6.29, -15.072], [-0.014, 3.456, -15.05], [-4.263, 6.498, -14.8], [-4.059, 4.313, -14.338], [-2.126, 6.968, -14.188], [-2.078, 2.751, -14.096], [-0.088, 1.261, -13.938], [-0.024, 5.577, -13.922], [-3.975, 8.584, -13.735], [2.042, 4.287, -13.753], [-6.15, 5.446, -13.713], [-0.037, 7.795, -13.006], [-2.112, 4.866, -12.978], [-6.014, 7.695, -12.676], [-4.099, 10.649, -12.519], [-1.02, 2.465, -12.065], [-2.522, 8.086, -11.998], [-4.92, 4.378, -12.034], [0.536, 4.433, -11.974], [-6.0, 7.152, -10.138], [2.102, 7.23, -9.962], [-2.078, 6.899, -9.946], [-3.982, 11.385, -10.032], [0.135, 5.771, -9.984], [-4.143, 5.569, -9.97], [-6.009, 8.499, -8.055], [-2.049, 8.441, -8.028], [-1.96, 2.914, -7.959], [-4.002, 9.91, -8.066], [0.052, 4.298, -8.018], [-4.059, 4.178, -7.99], [-4.01, 5.671, -6.015], [-2.005, 7.088, -6.015], [0.0, 0.0, -6.015], [-6.015, 7.088, -6.015], [0.0, 5.671, -6.015], [-2.005, 1.418, -6.015], [-2.005, 8.506, -4.01], [-4.01, 4.253, -4.01], [2.005, 2.835, -4.01], [-4.01, 9.924, -4.01], [-2.005, 2.835, -4.01], [0.0, 4.253, -4.01], [-4.01, 5.671, -2.005], [-2.005, 7.088, -2.005], [0.0, 0.0, -2.005], [-6.015, 7.088, -2.005], [0.0, 5.671, -2.005], [-2.005, 1.418, -2.005], [-2.005, 8.506, 0.0], [-4.01, 4.253, 0.0], [2.005, 2.835, 0.0], [-4.01, 9.924, 0.0], [-2.005, 2.835, 0.0], [0.0, 4.253, 0.0], [-4.01, 5.671, 2.005], [-2.005, 7.088, 2.005], [0.0, 0.0, 2.005], [-6.015, 7.088, 2.005], [0.0, 5.671, 2.005], [-2.005, 1.418, 2.005], [-2.005, 8.506, 4.01], [-4.01, 4.253, 4.01], [2.005, 2.835, 4.01], [-4.01, 9.924, 4.01], [-2.005, 2.835, 4.01], [0.0, 4.253, 4.01], [-4.01, 5.671, 6.015], [-2.005, 7.088, 6.015], [0.0, 0.0, 6.015], [-6.015, 7.088, 6.015], [0.0, 5.671, 6.015], [-2.005, 1.418, 6.015], [-0.02, 4.224, 8.007], [-3.982, 9.932, 8.018], [-4.018, 4.269, 8.062], [-5.996, 8.537, 7.984], [-2.039, 2.83, 8.001], [-1.99, 8.487, 8.044], [-3.975, 11.419, 9.968], [-0.028, 5.598, 10.023], [-4.027, 5.686, 10.09], [1.959, 7.028, 9.97], [-5.982, 7.149, 9.999], [-1.994, 7.057, 10.09], [-0.058, 4.019, 11.947], [-3.926, 10.04, 11.963], [-2.145, 2.712, 11.963], [-5.866, 8.556, 12.0], [-1.971, 8.555, 12.036], [-3.998, 4.322, 12.15], [-0.28, 5.353, 13.974], [-5.56, 7.21, 14.007], [-3.101, 10.906, 14.1], [1.142, 7.469, 14.096], [-2.147, 7.876, 14.523], [-4.049, 4.801, 14.71], [-0.224, 1.964, 15.065], [1.863, 4.827, 15.1], [-1.915, 5.736, 15.635], [-3.99, 7.057, 15.71], [-0.261, 8.248, 15.842], [-6.11, 8.285, 15.995], [-2.196, 9.732, 16.012], [-4.199, 11.196, 16.112], [-0.219, 4.053, 16.293], [1.867, 7.086, 16.462], [-2.396, 3.638, 16.683], [-6.104, 6.21, 17.106], [-4.16, 9.023, 17.106], [-0.124, 6.227, 17.154], [-4.179, 4.935, 17.289], [-2.178, 7.601, 17.397], [0.018, 1.897, 17.513], [1.895, 4.76, 17.526], [-1.807, 5.192, 18.273], [0.287, 8.178, 18.3], [-3.784, 10.908, 18.472], [-5.798, 8.121, 18.473], [-1.65, 9.441, 18.587], [0.29, 3.772, 18.714], [2.382, 6.604, 18.737], [-3.663, 6.594, 18.718], [-5.667, 5.88, 19.492], [-1.665, 3.05, 19.55], [-3.637, 8.711, 19.496], [0.342, 5.903, 19.487], [-3.665, 4.471, 19.877], [0.357, 1.633, 20.0], [-1.623, 7.292, 19.89], [2.355, 4.462, 20.012], [-3.646, 10.835, 20.81], [0.354, 8.028, 20.759], [-5.629, 7.991, 20.801], [-1.659, 5.168, 20.741], [-1.738, 9.492, 21.018], [2.24, 6.674, 21.088], [-3.727, 6.643, 21.063], [0.236, 3.842, 21.09], [-6.001, 6.123, 22.048], [-2.007, 3.302, 22.071], [-3.989, 8.955, 22.049], [-0.018, 6.146, 22.034], [-4.095, 4.764, 22.291], [-0.107, 1.956, 22.34], [-2.074, 7.618, 22.29], [1.888, 4.8, 22.352], [-4.113, 11.162, 23.172], [-0.093, 8.326, 23.18], [-6.118, 8.337, 23.162], [-2.111, 5.5, 23.161], [-2.101, 9.744, 23.561], [1.903, 6.911, 23.609], [-4.114, 6.916, 23.579], [-0.108, 4.086, 23.618], [-6.114, 6.2, 24.428], [-2.098, 3.357, 24.462], [-4.115, 9.048, 24.424], [-0.092, 6.208, 24.45], [-3.999, 4.709, 24.69], [0.001, 1.878, 24.712], [-1.996, 7.543, 24.692], [1.994, 4.723, 24.739], [-3.774, 10.931, 25.695], [0.262, 8.077, 25.721], [-5.78, 8.09, 25.681], [-1.729, 5.228, 25.699], [-1.646, 9.426, 25.922], [2.361, 6.607, 26.014], [-3.636, 6.577, 25.945], [0.342, 3.749, 26.012], [-5.66, 5.89, 26.771], [-1.665, 3.047, 26.881], [-3.656, 8.711, 26.749], [0.377, 5.878, 26.847], [-3.653, 4.468, 27.251], [0.333, 1.635, 27.255], [-1.635, 7.285, 27.243], [2.353, 4.476, 27.273]]}, "structure_relaxed_in_r2scan": {"lattice_angstrom": [[4.01, 5.671, 0.0], [-8.019, 5.671, 0.0], [-4.024, 1.283, 44.705]], "species": ["Si", "Si", "Si", "Si", "Ni", "Ni", "Ni", "Ni", "Ni", "Ni", "Ni", "Ni", "Si", "Si", "Si", "Si", "Ni", "Ni", "Ni", "Ni", "Ni", "Ni", "Ni", "Ni", "Ga", "As", "Ga", "As", "Ga", "Ga", "As", "As", "As", "As", "As", "Ga", "Ga", "Ga", "Ga", "Ga", "Ga", "As", "As", "As", "Ga", "As", "Ga", "As", "Ga", "As", "Ga", "As", "Ga", "As", "Ga", "As", "Ga", "As", "Ga", "As", "Ga", "As", "Ga", "As", "Ga", "As", "Ga", "As", "Ga", "As", "Ga", "As", "Ga", "As", "Ga", "As", "Ga", "As", "Ga", "As", "Ga", "As", "Ga", "As", "Ga", "As", "As", "As", "As", "Ga", "Ga", "Ga", "Ga", "Ga", "Ga", "As", "As", "As", "As", "As", "Ga", "Ga", "Ga", "As", "As", "As", "Ga", "Ga", "As", "Ga", "As", "Ga", "Ni", "Ni", "Ni", "Ni", "Ni", "Ni", "Ni", "Ni", "Si", "Si", "Si", "Si", "Ni", "Ni", "Ni", "Ni", "Ni", "Ni", "Ni", "Ni", "Si", "Si", "Si", "Si", "Ni", "Ni", "Ni", "Ni", "Ni", "Ni", "Ni", "Ni", "Si", "Si", "Si", "Si", "Ni", "Ni", "Ni", "Ni", "Ni", "Ni", "Ni", "Ni", "Si", "Si", "Si", "Si", "Ni", "Ni", "Ni", "Ni", "Ni", "Ni", "Ni", "Ni", "Si", "Si", "Si", "Si", "Ni", "Ni", "Ni", "Ni", "Ni", "Ni", "Ni", "Ni", "Si", "Si", "Si", "Si", "Ni", "Ni", "Ni", "Ni", "Ni", "Ni", "Ni", "Ni"], "cartesian_positions_angstrom": [[-1.576, 6.68, -16.701], [2.409, 3.852, -16.609], [-3.55, 3.842, -16.674], [0.434, 1.034, -16.606], [-1.706, 2.524, -16.443], [0.298, 5.362, -16.385], [-3.762, 8.194, -16.265], [-5.716, 5.415, -16.235], [-0.026, 7.686, -15.467], [-1.968, 4.879, -15.438], [-4.083, 10.574, -15.352], [-6.1, 7.778, -15.234], [-2.094, 9.157, -15.064], [1.938, 6.323, -15.028], [-0.015, 3.457, -15.06], [-4.226, 6.484, -14.822], [-4.075, 4.294, -14.377], [-2.105, 7.014, -14.221], [-2.057, 2.79, -14.094], [-0.074, 1.282, -13.896], [-0.049, 5.581, -13.925], [-3.997, 8.578, -13.737], [2.022, 4.274, -13.802], [-6.14, 5.484, -13.712], [-0.018, 7.806, -13.009], [-2.149, 4.921, -12.941], [-5.985, 7.693, -12.631], [-4.118, 10.649, -12.532], [-1.05, 2.503, -12.047], [-2.542, 8.075, -12.007], [-4.96, 4.37, -12.02], [0.542, 4.439, -11.971], [-6.017, 7.156, -10.104], [2.12, 7.207, -9.961], [-2.098, 6.895, -9.947], [-3.968, 11.335, -10.033], [0.126, 5.779, -9.996], [-4.169, 5.563, -9.959], [-6.018, 8.508, -8.043], [-2.049, 8.437, -8.029], [-1.954, 2.909, -7.971], [-4.0, 9.903, -8.039], [0.047, 4.314, -8.017], [-4.056, 4.175, -7.98], [-4.01, 5.671, -6.015], [-2.005, 7.088, -6.015], [0.0, 0.0, -6.015], [-6.015, 7.088, -6.015], [0.0, 5.671, -6.015], [-2.005, 1.418, -6.015], [-2.005, 8.506, -4.01], [-4.01, 4.253, -4.01], [2.005, 2.835, -4.01], [-4.01, 9.924, -4.01], [-2.005, 2.835, -4.01], [0.0, 4.253, -4.01], [-4.01, 5.671, -2.005], [-2.005, 7.088, -2.005], [0.0, 0.0, -2.005], [-6.015, 7.088, -2.005], [0.0, 5.671, -2.005], [-2.005, 1.418, -2.005], [-2.005, 8.506, 0.0], [-4.01, 4.253, 0.0], [2.005, 2.835, 0.0], [-4.01, 9.924, 0.0], [-2.005, 2.835, 0.0], [0.0, 4.253, 0.0], [-4.01, 5.671, 2.005], [-2.005, 7.088, 2.005], [0.0, 0.0, 2.005], [-6.015, 7.088, 2.005], [0.0, 5.671, 2.005], [-2.005, 1.418, 2.005], [-2.005, 8.506, 4.01], [-4.01, 4.253, 4.01], [2.005, 2.835, 4.01], [-4.01, 9.924, 4.01], [-2.005, 2.835, 4.01], [0.0, 4.253, 4.01], [-4.01, 5.671, 6.015], [-2.005, 7.088, 6.015], [0.0, 0.0, 6.015], [-6.015, 7.088, 6.015], [0.0, 5.671, 6.015], [-2.005, 1.418, 6.015], [-0.015, 4.224, 7.999], [-3.981, 9.939, 8.016], [-4.012, 4.266, 8.05], [-5.994, 8.538, 7.987], [-2.032, 2.822, 8.011], [-1.99, 8.488, 8.045], [-3.967, 11.421, 9.974], [-0.017, 5.593, 10.019], [-4.025, 5.685, 10.07], [1.966, 7.031, 9.972], [-5.975, 7.155, 9.989], [-1.985, 7.046, 10.06], [-0.056, 4.024, 11.942], [-3.908, 10.018, 11.952], [-2.157, 2.716, 11.979], [-5.868, 8.561, 11.992], [-1.953, 8.508, 12.026], [-4.015, 4.332, 12.12], [-0.261, 5.37, 13.959], [-5.61, 7.228, 14.002], [-3.125, 10.904, 14.086], [1.144, 7.458, 14.101], [-2.168, 7.863, 14.519], [-4.028, 4.765, 14.683], [-0.241, 2.006, 15.047], [1.877, 4.81, 15.093], [-1.92, 5.723, 15.626], [-4.019, 7.009, 15.699], [-0.25, 8.245, 15.837], [-6.113, 8.284, 16.009], [-2.168, 9.73, 15.968], [-4.177, 11.212, 16.108], [-0.201, 4.081, 16.358], [1.859, 7.043, 16.478], [-2.363, 3.601, 16.718], [-6.096, 6.2, 17.11], [-4.155, 9.033, 17.071], [-0.156, 6.26, 17.131], [-4.163, 4.899, 17.289], [-2.191, 7.615, 17.394], [0.006, 1.918, 17.513], [1.924, 4.748, 17.535], [-1.797, 5.202, 18.267], [0.272, 8.176, 18.3], [-3.745, 10.894, 18.463], [-5.766, 8.095, 18.464], [-1.62, 9.426, 18.612], [0.365, 3.734, 18.749], [2.449, 6.554, 18.759], [-3.619, 6.552, 18.741], [-5.627, 5.858, 19.488], [-1.624, 3.022, 19.492], [-3.608, 8.686, 19.469], [0.377, 5.894, 19.429], [-3.638, 4.458, 19.934], [0.38, 1.618, 20.064], [-1.605, 7.283, 19.934], [2.38, 4.444, 20.069], [-3.587, 10.793, 20.757], [0.403, 7.996, 20.697], [-5.568, 7.95, 20.748], [-1.607, 5.134, 20.669], [-1.715, 9.472, 21.053], [2.243, 6.667, 21.108], [-3.701, 6.634, 21.098], [0.245, 3.845, 21.111], [-6.049, 6.157, 22.037], [-2.068, 3.35, 22.04], [-4.032, 8.99, 22.034], [-0.081, 6.192, 22.006], [-4.192, 4.834, 22.352], [-0.209, 2.029, 22.38], [-2.166, 7.684, 22.357], [1.781, 4.876, 22.403], [-4.187, 11.213, 23.102], [-0.154, 8.376, 23.125], [-6.188, 8.39, 23.087], [-2.172, 5.544, 23.106], [-2.166, 9.795, 23.65], [1.837, 6.962, 23.651], [-4.178, 6.966, 23.665], [-0.172, 4.13, 23.661], [-6.219, 6.275, 24.376], [-2.182, 3.422, 24.414], [-4.221, 9.126, 24.367], [-0.179, 6.265, 24.39], [-4.035, 4.741, 24.71], [-0.064, 1.924, 24.734], [-2.035, 7.573, 24.714], [1.933, 4.77, 24.762], [-3.755, 10.916, 25.667], [0.294, 8.046, 25.695], [-5.757, 8.08, 25.646], [-1.697, 5.214, 25.683], [-1.573, 9.374, 25.981], [2.426, 6.563, 26.084], [-3.562, 6.53, 26.011], [0.413, 3.7, 26.082], [-5.623, 5.865, 26.711], [-1.618, 3.024, 26.818], [-3.618, 8.687, 26.692], [0.408, 5.848, 26.799], [-3.598, 4.433, 27.26], [0.396, 1.598, 27.31], [-1.586, 7.254, 27.289], [2.403, 4.449, 27.317]]}}], "notes_on_the_results": {"notes": ["the search could add or remove atoms at the chemical potentials given, as if from a reservoir, and the interface energy includes what that gained; had the two crystals been their only source, with pure elements left over, the same cells would give 1.67 J/m², or less if those elements reacted in turn", "the calculated gap is 0.2 to 0.4 eV narrower than the measured one"]}, "run_times": ["structure search with the learned potential PET-MAD, 2 runs (162 to 192 atoms): 1,054 to 1,141 s each on 16 vCPUs (AMD EPYC).", "r²SCAN relaxation in our DFT code, 2 runs (162 to 192 atoms): 675 to 934 s each on 16 vCPUs (Intel Xeon).", "r²SCAN single point in our DFT code (162 atoms): 931 s on 60 vCPUs (AMD EPYC).", "r²SCAN single point in our DFT code (192 atoms): 603 s on 60 vCPUs (Intel Xeon)."]}